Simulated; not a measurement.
{"formula": "Sr3Ir7Ga2", "space_group": "R-3m", "property": "Mössbauer parameters", "of": {"nucleus": "193Ir"}, "method": {"name": "r²SCAN", "program": "dft", "known_error": "These runs use's own PAW data, which differ from the ground state's."}, "notes": ["Spin–orbit coupling is left out, which can move the gradients at and beside Ir. In our tests it moved some heavy elements' by next to nothing, and Bi's in Bi₂Se₃ by over half."], "values": {"sites": {"Ir1": {"isomer_shift_mm_per_s": 1.32, "quadrupole_splitting_mm_per_s": -2.96, "Vzz_1e21_V_per_m2": -19.2, "asymmetry": 0, "Vzz_axis": "along c"}, "Ir2": {"isomer_shift_mm_per_s": 0.62, "quadrupole_splitting_mm_per_s": -3.27, "Vzz_1e21_V_per_m2": -21.1, "asymmetry": 0.18, "Vzz_axis": "at 56° to its shortest bond (to Ga)"}}, "mean_isomer_shift_mm_per_s": 0.72}, "structure": {"cell": {"a": 5.539, "c": 24.754}, "sites": [["Sr", "3a", 0, 0, 0], ["Sr", "6c", 0, 0, 0.1398], ["Ir", "3b", 0, 0, 0.5], ["Ir", "18h", 0.1632, 0.8368, 0.2526], ["Ga", "6c", 0, 0, 0.336]], "relaxed_in": "r²SCAN", "starting_structure": "a guess, made by putting other elements into another crystal's structure, and relaxing or resizing it with learned potentials"}, "ground_state": {"method": "r²SCAN", "program": "dft", "energy_above_hull_meV_per_atom": 0, "magnetic_order": "none"}, "notes_on_the_results": {"notes": ["The parameters are for atoms at rest. Velocities are for the γ ray of 73 keV. The splitting has the sign of eQVzz, for the ground level's tabulated quadrupole moment Q of +751 mb (Stone, IAEA, INDC(NDS)-0833, 2021). A site's number counts its element's sites in the structure's order.", "By Löwdin's projections in the DFT code, Ir1's d orbitals hold 7.88 electrons, and dxy + dx²−y² − (dxz + dyz)/2 − dz² is +0.35, with z along the axis of Vzz; Ir2's d orbitals hold 8.05 electrons, and dxy + dx²−y² − (dxz + dyz)/2 − dz² is +0.31, with z along the axis of Vzz. These counts move charge from anions to cations, so they compare only between sites with like neighbours, and to about 0.03 electron. A positive imbalance makes Vzz more positive, but uneven p orbitals, which aren't counted, often outweigh it.", "The isomer shift is against Ir metal, from the density at the nucleus by a straight line that is fitted to the measured shifts of 7 sites. So few sites make the known error itself unsure, and five of them are complex ions, which we calculated in salts of our own choice.", "The remaining notes are on the crystal's structure and ground state.", "Spin–orbit coupling takes the ground state's density of states at the Fermi level from 0.40 to 0.50 per eV per atom."]}, "run_times": {"this_property": ["r²SCAN single point with electric field gradients (12 atoms, 864 k-points): 2.5 min on 4 vCPUs (Intel Xeon).", "r²SCAN single point with electric field gradients on a coarser k-mesh as a check (12 atoms, 500 k-points): 39 s on 4 vCPUs (Intel Xeon).", "r²SCAN single point (12 atoms, 500 k-points): 40 s on 4 vCPUs (AMD EPYC).", "Together these used 15 vCPU-minutes."]}}